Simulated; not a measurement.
{"formula": "Y2Si4CN6", "space_group": "P2_1/c", "property": "Bader charges", "method": {"name": "r²SCAN, with Bader's analysis of the density", "program": "our DFT code", "known_error": "In our tests on over 100 crystals, our DFT code's and VASP's mean charges of an element differed by 0.01 e in the median, and by about 0.3 e at most, in perchlorates, where our DFT code's match a calculation with all the electrons."}, "notes": ["A Bader charge is not an oxidation state: in a salt it's usually smaller, and in an alloy it also counts how the atoms share the space.", "Our own script averages the atoms' charges, and gives any maximum of the density on a bond between two like atoms of a non-metal or metalloid to those atoms.", "The remaining notes are on the crystal's structure and ground state.", "The gap in r²SCAN is typically 20 to 30% too narrow, by our tests."], "values": {"mean_charges_e": {"Y": 2.14, "Si": 3.1, "C": -2.94, "N": -2.29}, "mean_basin_volumes_Å3": {"Y": 13.4, "Si": 3.5, "C": 17.2, "N": 15.7}}, "structure": {"cell": {"a": 5.921, "b": 9.922, "c": 11.882, "beta": 119.63}, "sites": [["Y", "4e", 0.1562, 0.0875, 0.4185], ["Y", "4e", 0.1703, 0.066, 0.9053], ["Si", "4e", 0.1772, 0.2276, 0.659], ["Si", "4e", 0.2993, 0.706, 0.8238], ["Si", "4e", 0.3362, 0.7119, 0.5792], ["Si", "4e", 0.495, 0.5205, 0.2496], ["C", "4e", 0.4762, 0.7085, 0.2466], ["N", "4e", 0.0037, 0.2097, 0.0018], ["N", "4e", 0.0184, 0.2378, 0.2455], ["N", "4e", 0.2015, 0.054, 0.6371], ["N", "4e", 0.2603, 0.5361, 0.7788], ["N", "4e", 0.4405, 0.5441, 0.6016], ["N", "4e", 0.4614, 0.7155, 0.9901]], "relaxed_in": "r²SCAN", "starting_structure": "a calculated one from the Materials Project"}, "ground_state": {"method": "r²SCAN", "program": "our DFT code", "energy_above_hull_meV_per_atom": 0, "magnetic_order": "none"}, "run_times": {"this_property": ["Our DFT code, r²SCAN single point with Bader charges (52 atoms, 60 k-points): 41 s on 16 vCPUs (AMD EPYC)."]}}